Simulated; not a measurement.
{"formula": "LiNH2SO3", "space_group": "Pca2_1", "property": "effective masses", "method": {"name": "r²SCAN without spin–orbit coupling or phonons, as the bare bands' conductivity masses, averaged over each edge's carriers at 300 K", "program": "The DFT code and BoltzTraP2 26.3.1", "known_error": "We have no test on bands as narrow as its holes', whose masses depend strongly on the functional, and whose real carriers often hop as small polarons, while in our tests the electrons' masses of 12 semiconductors were 8% off HSE06's."}, "notes": ["A carrier's mass is the harmonic mean over directions.", "The distance to the next band is the least at one k-point, among the states within 0.1 eV of the edge.", "A density-of-states mass gives the effective density of states at 300 K, and can lie under the conductivity mass where a band isn't parabolic.", "Coordinates of k are in the reciprocal axes of the conventional cell.", "The remaining notes are on the crystal's structure and ground state.", "The gap in r²SCAN is typically 20 to 30% too narrow, by our tests."], "values": {"electron_mass_mₑ": 0.59, "electron_masses_by_direction_mₑ": {"along b": 0.58, "along c": 0.59, "along a": 0.6}, "electron_density_of_states_mass_mₑ": 0.59, "effective_density_of_conduction_states_at_300_K_per_cm3": 1.1e+19, "conduction_bottom_at": "Γ", "distance_to_the_next_conduction_band_eV": 0.37, "hole_mass_mₑ": 26, "hole_masses_by_direction_mₑ": {"along a": 19, "along b": 27, "along c": 37}, "hole_density_of_states_mass_mₑ": 16, "effective_density_of_valence_states_at_300_K_per_cm3": 1.6e+21, "valence_top_at": "zone-boundary point k = (0, 0.5, 0)", "distance_to_the_next_valence_band_eV": 0.0}, "structure": {"cell": {"a": 16.31, "b": 5.026, "c": 8.28}, "sites": [["Li", "4a", 0.0932, 0.0584, 0], ["Li", "4a", 0.1559, 0.5495, 0.2062], ["N", "4a", 0.087, 0.4756, 0.7105], ["N", "4a", 0.1663, 0.9859, 0.4907], ["H", "4a", 0.0305, 0.5165, 0.7575], ["H", "4a", 0.0944, 0.5701, 0.6026], ["H", "4a", 0.159, 0.0808, 0.5984], ["H", "4a", 0.2219, 0.0247, 0.4402], ["S", "4a", 0.0909, 0.051, 0.3674], ["S", "4a", 0.1597, 0.5591, 0.8366], ["O", "4a", 0.0191, 0.9409, 0.446], ["O", "4a", 0.0821, 0.3371, 0.3359], ["O", "4a", 0.1144, 0.9116, 0.2176], ["O", "4a", 0.1372, 0.4186, 0.9865], ["O", "4a", 0.1621, 0.8471, 0.8638], ["O", "4a", 0.2347, 0.4606, 0.7636]], "relaxed_in": "r²SCAN", "starting_structure": "a measured one from the Crystallography Open Database"}, "ground_state": {"method": "r²SCAN", "program": "dft", "energy_above_hull_meV_per_atom": 78, "magnetic_order": "none"}, "run_times": {"this_property": ["r²SCAN single point with band energies, 6 runs (64 atoms, 12 k-points): from 27 s (bands at 24 k-points) to 4.2 min (bands at 320 k-points) on 16 vCPUs (AMD EPYC), summing to 12 min.", "r²SCAN single point with band energies (64 atoms, 12 k-points, bands at 1 k-point): 31 s on 4 vCPUs (AMD EPYC).", "BoltzTraP2, band interpolation and Boltzmann transport (64 atoms, 18 bands, 301 irreducible k-points): 9 s on 4 vCPUs (AMD EPYC).", "Together these used 3.3 vCPU-hours."]}}